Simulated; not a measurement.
{"material": "amorphous SiO₂/largely crystalline HfO₂ with an oxide layer of 75% Ge and 25% Gd", "family": "dipole layers between amorphous silica and largely crystalline hafnia", "design": {"dopant": "Gd", "codopant": "Ge", "share": 75}, "added_cations_1e14_per_cm2": {"Gd": 1.81, "Ge": 5.44}, "method": "Learned potentials made this structure. NEP89 quenched the two films, and PET-MAD relaxed them, and then, with every mass set to 25 u, melted the middle of the stack at 5000 K, held it at 3200 K for 4.5 ps, cooled it to 1400 K in 9 ps and then to 100 K, and relaxed it. r²SCAN in VASP at 420 eV (PAW, Γ point, dipole correction) then relaxed it for up to 12 steps, towards 0.12 eV/Å. Atoms tagged 0 stayed where the potentials put them, and those tagged 2 moved as one body. A threshold shift is the vacuum step of a blank, which is the same stack with a layer of HfO₂, less this stack's. The learned potential is poor for open 4f shells, so it melted Y in place of Gd, and only the DFT relaxation tells the two apart. There Gd is trivalent, with its 4f electrons held in the core, so their levels are left out of the gap. Our DFT code has no PAW file of Eu, Gd or Yb with 4f in the core, so VASP calculated these cells. The undoped ones are our DFT code's.", "check_against_measurements": "This method missed its check: for six elements, differences between mean shifts were 0.32 V off, where 0.25 was allowed and predicting no change gives 0.44. That supports a large change's direction, and not its size. The other quantities are unchecked. Measured with Gd alone, in other stacks: about −0.35 V from a cap of unknown dose, though +0.11 V without the gate's silicon overlayer (Caraveo-Frescas et al., Applied Physics Letters, 2012). No measured shift was compared for Ge.", "limits": "There is no silicon channel, gate metal or fixed charge, and the layer was put at the interface by hand. The potentials have no explicit long-range electrostatics. PET-MAD's energies favour large dipoles more than r²SCAN's do, so it probably exaggerates differences between layers. The slab's free faces can set its gap. The melt's height is fixed by an assumed volume for each oxide, which the added thickness mostly repeats.", "note": "This is one small glass. Its step scatters from glass to glass by 0.6 to 1.2 V, depending on the layer, so only the mean of many is a prediction. A state's shares are of its weight inside VASP's PAW spheres, and another division would give other shares.", "zero_of_the_shifts": "The blank only adds HfO₂ to HfO₂, which should shift nothing, yet its vacuum step lies 0.26 ± 0.05 V from that of the stack with no layer, for an unknown cause. So the zero of these shifts is unsure by about that much, and those from the blank were mostly more negative than the measured ones. This layer's mean shift is negative from the blank and positive from the stack with no layer, so the calculation doesn't show which way it moves a threshold.", "threshold_shift_of_all_cells_V": {"mean": -0.176, "standard_error": 0.08, "cells": 125, "mean_from_the_stack_with_no_layer": 0.092}, "r2SCAN": {"vacuum_step_hafnia_less_silica_eV": -1.506, "slab_gap_eV": 4.05, "highest_filled_state_shares": {"O": 0.93, "Si": 0.0, "Hf": 0.01, "Gd": 0.04, "Ge": 0.02}, "lowest_empty_state_shares": {"O": 0.26, "Si": 0.0, "Hf": 0.57, "Gd": 0.07, "Ge": 0.1}, "threshold_shift_V": -0.421, "largest_force_left_eV_per_angstrom": 0.273, "dopants": {"Gd": {"effective_coordination_number": 4.87, "oxygen_bond_angstrom": 2.26, "share_of_its_oxygens_on_Si": 0.5, "share_of_its_oxygens_on_Hf": 0.5}, "Ge": {"effective_coordination_number": 4.07, "oxygen_bond_angstrom": 1.765, "share_of_its_oxygens_on_Si": 0.1, "share_of_its_oxygens_on_Hf": 0.76}}, "Si_O_Si_bridges": 44, "oxygens_on_one_Si": 8, "O_O_bonds": 0}, "structure_from_the_learned_potentials": {"cell_angstrom": [10.5, 10.5, 29.0], "elements": "O O O O Si O O Si Si Si O O Si O O O O Si Si O O O O O Si Si O Si O O O O O Si Si Si O Si Si Si Si O O O O O O Si O O O O O O O O O O Si Si Si O O Si O O Si O O O Si O O O O O Hf O O Hf O O O O Hf O O O O O O O Hf O Hf O Hf O O Hf O O Hf Hf Hf Hf O Hf Hf O O Hf O O Hf O O O O O O Hf Hf O Hf O O O O O Hf Hf Hf O O Hf O Hf O O Hf O O O Gd O Ge Ge Ge O O O Ge O Ge O O O O O O Gd O O O Ge O", "tags": "10110100000110001001000101100101011111111000110110010101111011101001000121111222212212211111221112221112111221121212212121112112121222221221122211111111111111111111111", "positions_angstrom": [[2.2, 6.936, 10.42], [8.428, 9.501, 7.313], [1.18, 2.44, 9.551], [1.038, 6.254, 12.64], [6.46, 1.243, 5.836], [8.293, 8.467, 12.314], [7.334, 5.438, 5.554], [0.918, 10.482, 6.351], [5.293, 10.36, 8.081], [8.407, 6.592, 6.012], [3.147, 2.494, 5.92], [4.216, 3.831, 16.468], [7.258, 8.089, 11.112], [2.041, 4.934, 5.89], [6.105, 4.55, 7.803], [6.341, 0.931, 7.429], [5.081, 10.387, 9.648], [0.314, 2.493, 8.163], [7.405, 8.448, 8.008], [1.841, 9.924, 9.903], [0.814, 1.424, 7.073], [8.409, 8.034, 5.181], [5.873, 8.886, 7.62], [4.954, 5.123, 10.133], [0.693, 5.272, 6.757], [5.099, 10.233, 11.242], [5.654, 1.21, 11.788], [3.574, 0.929, 5.965], [9.287, 2.164, 8.556], [5.207, 2.66, 9.499], [3.861, 0.274, 7.44], [3.645, 10.155, 11.871], [2.281, 0.068, 5.453], [0.509, 9.429, 9.122], [2.133, 7.312, 12.048], [0.178, 5.081, 11.919], [9.266, 4.839, 12.6], [0.875, 6.592, 9.535], [9.025, 1.271, 9.865], [3.022, 8.956, 16.055], [2.075, 10.119, 11.502], [7.872, 6.982, 7.504], [10.147, 10.115, 5.402], [5.003, 0.852, 5.167], [3.938, 2.283, 14.228], [10.496, 7.954, 9.492], [0.218, 3.897, 7.422], [6.275, 2.212, 10.637], [1.506, 1.081, 11.892], [9.927, 5.966, 5.986], [1.153, 6.205, 7.985], [7.045, 6.483, 10.908], [7.592, 0.254, 5.176], [1.448, 8.818, 12.215], [3.555, 4.084, 7.93], [7.442, 1.255, 10.068], [3.576, 7.334, 12.701], [6.853, 3.634, 11.252], [0.776, 2.317, 11.152], [6.264, 4.364, 6.172], [6.137, 5.192, 11.252], [9.786, 10.38, 9.607], [0.024, 5.456, 10.315], [4.898, 4.13, 8.844], [9.666, 1.989, 11.179], [6.743, 2.852, 5.722], [3.355, 4.049, 6.305], [1.06, 3.685, 11.93], [0.94, 9.397, 7.555], [4.732, 4.597, 5.616], [8.635, 9.6, 5.704], [7.593, 8.598, 9.612], [4.497, 9.512, 22.018], [7.311, 7.365, 14.742], [6.625, 10.02, 14.172], [5.923, 1.007, 19.629], [7.993, 6.216, 16.342], [7.266, 0.766, 23.778], [1.968, 9.51, 21.812], [0.726, 2.512, 23.4], [7.266, 7.768, 23.789], [0.65, 0.902, 19.307], [7.266, 4.261, 23.784], [4.823, 4.266, 23.826], [4.402, 0.574, 18.458], [4.822, 7.76, 23.829], [4.502, 2.514, 22.013], [6.618, 6.924, 17.665], [8.432, 0.753, 20.188], [8.416, 4.323, 20.245], [0.578, 4.33, 19.922], [6.495, 4.997, 15.448], [5.971, 2.513, 23.407], [9.744, 9.512, 22.021], [4.422, 4.302, 18.684], [7.981, 7.797, 20.113], [7.16, 2.579, 19.731], [4.824, 0.765, 23.829], [7.217, 6.021, 21.829], [5.97, 9.512, 23.41], [8.833, 2.655, 18.481], [3.133, 7.863, 19.998], [9.552, 0.773, 17.951], [0.721, 6.013, 23.403], [1.866, 2.479, 19.746], [1.624, 9.398, 19.442], [2.991, 9.458, 17.721], [3.383, 7.763, 22.298], [5.966, 6.014, 23.41], [0.639, 7.684, 19.531], [1.405, 3.185, 15.064], [8.63, 7.764, 22.311], [4.128, 7.741, 16.199], [7.216, 9.514, 21.825], [7.198, 6.005, 19.634], [4.5, 6.015, 22.01], [10.078, 4.266, 23.831], [3.403, 2.445, 18.48], [2.019, 7.766, 23.776], [6.305, 3.466, 17.854], [9.746, 6.016, 22.017], [1.828, 6.118, 19.728], [7.219, 9.667, 19.629], [3.027, 0.58, 20.111], [3.386, 4.264, 22.295], [8.022, 10.065, 17.884], [5.823, 3.987, 20.128], [1.973, 2.515, 21.812], [9.692, 7.184, 16.377], [2.019, 4.26, 23.769], [4.533, 7.532, 18.222], [3.388, 0.763, 22.295], [8.634, 4.265, 22.31], [10.079, 0.764, 23.829], [9.749, 2.516, 22.017], [0.724, 9.51, 23.402], [9.904, 1.651, 16.212], [8.636, 0.764, 22.307], [2.019, 0.761, 23.766], [3.612, 10.032, 15.06], [5.15, 0.773, 14.754], [1.97, 6.019, 21.816], [10.077, 7.761, 23.833], [7.221, 2.519, 21.823], [4.807, 6.599, 14.23], [5.903, 5.254, 12.832], [3.096, 3.615, 14.948], [10.437, 8.684, 16.064], [5.936, 3.444, 16.148], [5.165, 1.015, 16.708], [6.606, 2.404, 14.915], [3.06, 4.27, 20.211], [7.93, 8.864, 14.032], [0.5, 3.863, 17.571], [10.431, 3.308, 15.983], [9.418, 9.434, 14.82], [9.075, 4.348, 15.5], [5.202, 6.147, 19.451], [3.074, 5.913, 18.162], [5.904, 8.882, 11.583], [1.594, 8.417, 15.564], [7.67, 4.049, 13.658], [3.296, 5.177, 14.356], [5.365, 9.222, 18.881], [0.262, 9.617, 17.559], [9.693, 4.187, 18.803], [8.684, 5.501, 18.191]]}, "structure_after_r2SCAN": {"cell_angstrom": [10.5, 10.5, 29.0], "elements": "O O O O Si O O Si Si Si O O Si O O O O Si Si O O O O O Si Si O Si O O O O O Si Si Si O Si Si Si Si O O O O O O Si O O O O O O O O O O Si Si Si O O Si O O Si O O O Si O O O O O Hf O O Hf O O O O Hf O O O O O O O Hf O Hf O Hf O O Hf O O Hf Hf Hf Hf O Hf Hf O O Hf O O Hf O O O O O O Hf Hf O Hf O O O O O Hf Hf Hf O O Hf O Hf O O Hf O O O Gd O Ge Ge Ge O O O Ge O Ge O O O O O O Gd O O O Ge O", "tags": "10110100000110001001000101100101011111111000110110010101111011101001000121111222212212211111221112221112111221121212212121112112121222221221122211111111111111111111111", "positions_angstrom": [[2.133, 6.882, 10.459], [8.428, 9.501, 7.313], [1.162, 2.447, 9.563], [0.891, 6.25, 12.655], [6.46, 1.243, 5.836], [8.156, 8.373, 12.356], [7.334, 5.438, 5.554], [0.918, 10.482, 6.351], [5.293, 10.36, 8.081], [8.407, 6.592, 6.012], [3.147, 2.494, 5.92], [3.859, 3.623, 16.36], [7.2, 8.029, 11.084], [2.041, 4.934, 5.89], [6.105, 4.55, 7.803], [6.341, 0.931, 7.429], [5.045, 10.386, 9.643], [0.314, 2.493, 8.163], [7.405, 8.448, 8.008], [1.847, 9.878, 9.916], [0.814, 1.424, 7.073], [8.409, 8.034, 5.181], [5.873, 8.886, 7.62], [4.928, 5.094, 10.143], [0.693, 5.272, 6.757], [5.069, 10.196, 11.231], [5.645, 1.174, 11.753], [3.574, 0.929, 5.965], [9.287, 2.164, 8.556], [5.194, 2.637, 9.457], [3.861, 0.274, 7.44], [3.628, 10.124, 11.904], [2.281, 0.068, 5.453], [0.513, 9.406, 9.12], [2.016, 7.278, 12.072], [0.061, 5.053, 11.934], [9.149, 4.783, 12.62], [0.826, 6.556, 9.538], [9.014, 1.244, 9.841], [2.661, 8.654, 15.996], [2.054, 10.097, 11.514], [7.872, 6.982, 7.504], [10.147, 10.115, 5.402], [5.003, 0.852, 5.167], [3.564, 1.946, 14.179], [10.476, 7.935, 9.481], [0.218, 3.897, 7.422], [6.256, 2.152, 10.577], [1.481, 1.066, 11.879], [9.927, 5.966, 5.986], [1.153, 6.205, 7.985], [7.025, 6.424, 10.878], [7.592, 0.254, 5.176], [1.393, 8.809, 12.225], [3.555, 4.084, 7.93], [7.43, 1.196, 10.028], [3.439, 7.264, 12.769], [6.852, 3.57, 11.183], [0.739, 2.304, 11.155], [6.264, 4.364, 6.172], [6.139, 5.128, 11.233], [9.801, 10.37, 9.596], [-0.052, 5.434, 10.321], [4.898, 4.13, 8.844], [9.63, 1.954, 11.174], [6.743, 2.852, 5.722], [3.355, 4.049, 6.305], [0.971, 3.671, 11.954], [0.94, 9.397, 7.555], [4.732, 4.597, 5.616], [8.635, 9.6, 5.704], [7.599, 8.57, 9.615], [3.916, 9.192, 21.884], [7.022, 7.188, 14.743], [6.314, 9.838, 14.119], [5.424, 0.65, 19.52], [7.662, 5.997, 16.312], [6.685, 0.445, 23.643], [1.387, 9.19, 21.677], [0.145, 2.192, 23.266], [6.684, 7.448, 23.655], [0.118, 0.586, 19.303], [6.684, 3.941, 23.65], [4.241, 3.946, 23.692], [3.894, 0.25, 18.37], [4.241, 7.44, 23.694], [3.92, 2.194, 21.878], [6.288, 6.656, 17.604], [7.9, 0.437, 20.062], [7.816, 3.997, 20.111], [-0.01, 4.048, 19.949], [6.259, 4.742, 15.402], [5.39, 2.193, 23.272], [9.163, 9.191, 21.886], [3.902, 3.964, 18.581], [7.508, 7.498, 20.023], [6.59, 2.26, 19.618], [4.243, 0.444, 23.694], [6.636, 5.701, 21.694], [5.388, 9.192, 23.275], [8.313, 2.318, 18.367], [2.622, 7.523, 19.903], [9.076, 0.438, 17.925], [0.14, 5.693, 23.268], [1.318, 2.214, 19.583], [1.11, 9.121, 19.378], [2.539, 9.154, 17.644], [2.802, 7.442, 22.163], [5.384, 5.693, 23.275], [0.134, 7.405, 19.493], [1.105, 3.027, 15.088], [8.049, 7.444, 22.177], [3.697, 7.389, 16.199], [6.634, 9.194, 21.69], [6.769, 5.746, 19.475], [3.919, 5.694, 21.875], [9.497, 3.946, 23.697], [2.895, 2.122, 18.354], [1.438, 7.446, 23.641], [5.896, 3.303, 17.82], [9.165, 5.696, 21.882], [1.252, 5.794, 19.624], [6.706, 9.347, 19.499], [2.51, 0.268, 19.986], [2.805, 3.944, 22.16], [7.579, 9.695, 17.786], [5.128, 3.497, 20.053], [1.391, 2.195, 21.677], [9.414, 6.868, 16.302], [1.438, 3.939, 23.634], [3.974, 7.206, 18.22], [2.807, 0.443, 22.161], [8.053, 3.944, 22.175], [9.498, 0.444, 23.695], [9.167, 2.196, 21.883], [0.143, 9.19, 23.267], [9.626, 1.274, 16.21], [8.055, 0.444, 22.172], [1.438, 0.44, 23.631], [3.352, 9.706, 15.051], [4.82, 0.522, 14.757], [1.389, 5.699, 21.682], [9.496, 7.441, 23.699], [6.64, 2.198, 21.688], [4.622, 6.342, 14.229], [5.877, 5.133, 12.806], [2.792, 3.358, 14.812], [10.093, 8.407, 16.044], [5.601, 3.222, 16.099], [4.766, 0.795, 16.701], [6.248, 2.158, 14.888], [2.482, 3.963, 20.074], [7.631, 8.697, 14.036], [0.151, 3.336, 17.705], [10.149, 2.928, 16.024], [9.057, 9.271, 14.91], [8.829, 3.99, 15.532], [4.779, 5.778, 19.289], [2.543, 5.607, 18.092], [5.822, 8.803, 11.504], [1.225, 8.205, 15.462], [7.57, 3.784, 13.607], [3.146, 4.839, 14.094], [4.865, 8.884, 18.798], [-0.149, 9.308, 17.567], [9.183, 3.818, 18.764], [8.347, 5.227, 18.124]]}, "run_times": ["melt and quench of 2 cells with the learned potential PET-MAD, 64 runs (167 atoms): 2,115 to 6,260 s each on 4 vCPUs (AMD EPYC, Intel Xeon).", "r²SCAN relaxation in VASP, 127 runs (167 atoms): 898 to 16,058 s each on 16 vCPUs (AMD EPYC, Intel Xeon).", "HSE06 single point in VASP, 4 runs (167 atoms): 1,691 to 2,529 s each on 16 vCPUs (AMD EPYC).", "r²SCAN relaxation in VASP, with no result as it passed its time limit: 24,004 s on 16 vCPUs (AMD EPYC)."]}